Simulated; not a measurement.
{"formula": "C11H12N4O", "space_group": "C2/c", "property": "spin–orbit splittings at the band edges", "method": {"name": "r²SCAN with spin–orbit coupling", "program": "dft", "known_error": "In our tests on 11 semiconductors with no atom heavier than tellurium, r²SCAN's split-off energies were typically 5% under the measured ones (in Carrier and Wei, arXiv:cond-mat/0403409), while its gaps are usually too narrow, and its spin splittings have had only one test against measurement (Sakano et al., arXiv:1205.3005)."}, "notes": ["The bands, and so the gap, were made self-consistent with spin–orbit coupling, with no atom moved.", "The crystal has an inversion, which with time reversal keeps every level twofold, so no band's spins are split.", "Coordinates of k are in the reciprocal axes of the conventional cell.", "The remaining notes are on the crystal's structure and ground state.", "In a crystal of molecules, the gap in r²SCAN+rVV10 was typically 35 to 45% narrower than by G₀W₀ in our tests."], "values": {"r²SCAN_gap_without_the_coupling_eV": 3.22, "r²SCAN_gap_with_the_coupling_eV": 3.22, "valence_top_at": "zone-boundary point k = (1, 0, 0)", "conduction_bottom_at": "near k = (0, 0.47, 0.01)", "valence_spin_splitting_meV": 0, "valence_spin_splitting_coefficient_α_eV_Å": 0, "conduction_spin_splitting_meV": 0, "conduction_spin_splitting_coefficient_α_eV_Å": 0}, "structure": {"cell": {"a": 14.342, "b": 4.549, "c": 15.879, "beta": 108.52}, "sites": [["C", "4e", 0, -0.0197, 0.25], ["C", "8f", 0.095, 0.2943, 0.0087], ["C", "8f", 0.139, 0.5008, 0.4688], ["C", "8f", 0.2103, 0.363, 0.1437], ["C", "8f", 0.2245, 0.3577, 0.5197], ["C", "8f", 0.2402, 0.0699, 0.39], ["H", "8f", 0.0293, 0.1803, 0.969], ["H", "8f", 0.0483, 0.3957, 0.7062], ["H", "8f", 0.0799, 0.0568, 0.6656], ["H", "8f", 0.1055, 0.4571, 0.3986], ["H", "8f", 0.1743, 0.1695, 0.3455], ["H", "8f", 0.2379, 0.3041, 0.2136], ["O", "4e", 0, 0.2565, 0.25], ["N", "8f", 0.0515, 0.1727, 0.7069], ["N", "8f", 0.129, 0.2241, 0.0947]], "relaxed_in": "r²SCAN+rVV10", "starting_structure": "a measured one from the Crystallography Open Database"}, "ground_state": {"method": "r²SCAN+rVV10", "program": "dft", "energy_above_hull_meV_per_atom": 155, "magnetic_order": "none"}, "notes_on_the_results": {"notes": ["Without the coupling, neither edge is a threefold level that lies clear of the other bands, so no split-off energy is given.", "The remaining notes are on the crystal's structure and ground state.", "Its volume ends 7% smaller than in the measured structure from which it began. The calculation leaves out thermal and zero-point expansion."]}, "run_times": {"this_property": ["r²SCAN single point, 2 runs (56 atoms): 6 s (25 k-points) and 30 s (108 k-points) on 16 vCPUs (Intel Xeon).", "r²SCAN single point with band energies, 3 runs (56 atoms, 25 k-points): from 12 s (bands at 51 k-points) to 14 s (bands at 30 k-points) on 16 vCPUs (Intel Xeon), summing to 40 s.", "r²SCAN+SOC single point with band energies (56 atoms, 25 k-points, with a search for the band edges over many further k-points): 15 s on 16 vCPUs (Intel Xeon).", "Together these used 24 vCPU-minutes."]}}